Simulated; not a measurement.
{"material": "amorphous SiO₂/largely crystalline HfO₂ with an oxide layer of 75% B and 25% Zr", "family": "dipole layers between amorphous silica and largely crystalline hafnia", "design": {"dopant": "B", "codopant": "Zr", "share": 25}, "added_cations_1e14_per_cm2": {"B": 5.44, "Zr": 1.81}, "method": "Learned potentials made this structure. NEP89 quenched the two films, and PET-MAD relaxed them, and then, with every mass set to 25 u, melted the middle of the stack at 5000 K, held it at 3200 K for 4.5 ps, cooled it to 1400 K in 9 ps and then to 100 K, and relaxed it. r²SCAN at 500 eV (PAW, Γ point, dipole correction) then relaxed it for up to 12 steps, towards 0.12 eV/Å. Atoms tagged 0 stayed where the potentials put them, and those tagged 2 moved as one body. The undoped stacks' and crystalline oxides' values were calculated beforehand in the DFT code, with the same PAW files. A threshold shift is the vacuum step of a blank, which is the same stack with a layer of HfO₂, less this stack's.", "check_against_measurements": "This method missed its check: for six elements, differences between mean shifts were 0.32 V off, where 0.25 was allowed and predicting no change gives 0.44. That supports a large change's direction, and not its size. The other quantities are unchecked. No measured shift was compared for B. No measured shift was compared for Zr.", "limits": "There is no silicon channel, gate metal or fixed charge, and the layer was put at the interface by hand. The potentials have no explicit long-range electrostatics. PET-MAD's energies favour large dipoles more than r²SCAN's do, so it probably exaggerates differences between layers. The slab's free faces can set its gap. The melt's height is fixed by an assumed volume for each oxide, which the added thickness mostly repeats.", "note": "This is one small glass. Its step scatters from glass to glass by 0.6 to 1.2 V, depending on the layer, so only the mean of many is a prediction. A state's shares are as the DFT code divides it among the atoms, and another division would give other shares.", "zero_of_the_shifts": "The blank only adds HfO₂ to HfO₂, which should shift nothing, yet its vacuum step lies 0.26 ± 0.05 V from that of the stack with no layer, for an unknown cause. So the zero of these shifts is unsure by about that much, and those from the blank were mostly more negative than the measured ones. This layer's mean shift is negative from the blank and positive from the stack with no layer, so the calculation doesn't show which way it moves a threshold.", "threshold_shift_of_all_cells_V": {"mean": -0.006, "standard_error": 0.083, "cells": 126, "mean_from_the_stack_with_no_layer": 0.252}, "r2SCAN": {"vacuum_step_hafnia_less_silica_eV": -1.98, "slab_gap_eV": 4.327, "highest_filled_state_shares": {"O": 0.95, "Si": 0.0, "Hf": 0.04, "Zr": 0.0, "B": 0.0}, "lowest_empty_state_shares": {"O": 0.4, "Si": 0.0, "Hf": 0.6, "Zr": 0.0, "B": 0.0}, "threshold_shift_V": 0.835, "largest_force_left_eV_per_angstrom": 0.103, "dopants": {"B": {"effective_coordination_number": 2.81, "oxygen_bond_angstrom": 1.352, "share_of_its_oxygens_on_Si": 0.14, "share_of_its_oxygens_on_Hf": 0.43}, "Zr": {"effective_coordination_number": 4.98, "oxygen_bond_angstrom": 2.056, "share_of_its_oxygens_on_Si": 0.55, "share_of_its_oxygens_on_Hf": 0.18}}, "Si_O_Si_bridges": 42, "oxygens_on_one_Si": 12, "O_O_bonds": 0}, "structure_from_the_learned_potentials": {"cell_angstrom": [10.5, 10.5, 29.0], "elements": "O O O O O O O O O Si O O Si Si O Si Si Si O O O O O O O Si O O O O O Si O O O O O O O O O O Si Si Si O Si O O O Si O O O Si Si O O Si Si Si O Si O Si Si O O Si O Si Si O Hf O O Hf Hf Hf O O Hf Hf O O O O Hf O O O O Hf Hf Hf Hf Hf O O O O Hf Hf O O O Hf O Hf O O O Hf Hf O O Hf O O Hf O Hf O O O Hf Hf O O O O O O Hf O O O O O O O O O O Zr O O O B O B O B O O O B O O Zr O O B B O", "tags": "011011101101010001010010001001110010000111001101111111010001000001001111211122121221111211221111112221122222122211212222221212211111221222121111111111111111111111111", "positions_angstrom": [[2.528, 2.356, 7.887], [2.563, 8.159, 11.191], [9.161, 0.467, 10.595], [9.384, 2.866, 5.614], [2.132, 9.04, 13.68], [10.034, 9.076, 13.271], [7.564, 6.101, 14.851], [5.701, 1.542, 8.272], [4.208, 2.03, 10.451], [2.326, 8.634, 9.629], [9.777, 0.232, 5.884], [7.929, 8.876, 15.861], [1.121, 2.605, 8.661], [4.027, 6.943, 16.261], [4.651, 5.591, 5.344], [5.046, 5.304, 8.499], [5.757, 1.38, 6.66], [9.934, 9.753, 9.864], [10.267, 6.33, 7.7], [9.362, 2.867, 11.211], [6.161, 8.542, 8.002], [0.676, 4.146, 8.504], [4.615, 8.933, 12.722], [8.3, 8.687, 6.332], [2.06, 7.514, 8.485], [2.782, 2.344, 6.268], [0.994, 5.782, 11.264], [6.246, 7.569, 5.559], [6.214, 5.723, 7.467], [9.45, 8.483, 10.766], [1.08, 9.684, 9.725], [8.945, 8.396, 12.302], [2.756, 3.814, 5.58], [6.211, 10.37, 6.185], [6.905, 2.011, 10.509], [10.495, 1.789, 7.82], [9.468, 9.701, 8.338], [2.093, 6.323, 6.175], [4.251, 1.66, 6.046], [3.821, 9.159, 9.184], [1.502, 2.012, 10.122], [6.005, 8.553, 10.573], [6.706, 8.83, 6.505], [8.045, 3.649, 6.201], [3.05, 9.22, 12.356], [3.652, 1.429, 14.664], [3.29, 5.213, 6.163], [6.19, 6.737, 12.59], [3.16, 5.616, 15.922], [4.765, 6.655, 9.349], [2.771, 1.708, 11.112], [5.516, 4.015, 9.368], [7.443, 8.978, 12.622], [8.85, 6.781, 12.614], [1.117, 7.121, 7.214], [8.296, 1.669, 11.29], [1.428, 1.684, 5.62], [7.371, 4.934, 5.372], [9.78, 4.975, 8.466], [0.692, 8.638, 14.333], [6.162, 5.963, 5.862], [6.855, 2.518, 6.224], [9.676, 9.382, 6.768], [8.59, 4.231, 7.641], [10.389, 1.69, 6.188], [5.178, 8.232, 9.235], [3.717, 4.89, 7.693], [0.492, 8.458, 6.522], [6.01, 8.3, 12.163], [9.188, 5.313, 9.904], [5.583, 2.404, 9.653], [7.486, 5.999, 13.253], [3.618, 9.141, 23.656], [3.624, 4.422, 17.935], [10.329, 2.397, 18.842], [7.472, 1.106, 15.193], [1.869, 2.74, 23.225], [1.87, 7.989, 23.223], [6.875, 7.252, 16.289], [7.121, 6.7, 23.592], [5.422, 0.768, 17.864], [3.618, 5.325, 22.125], [5.369, 7.988, 23.224], [7.513, 2.807, 19.34], [0.065, 7.99, 18.887], [3.689, 0.651, 19.901], [7.154, 5.169, 19.964], [0.123, 0.075, 22.124], [4.967, 6.224, 17.588], [0.572, 7.049, 14.631], [0.117, 3.891, 23.649], [5.368, 9.455, 21.836], [1.742, 1.342, 19.373], [5.511, 1.731, 19.587], [5.248, 7.221, 19.468], [9.664, 8.84, 17.203], [0.363, 4.272, 18.309], [5.029, 10.261, 15.606], [0.12, 6.701, 23.592], [3.62, 1.451, 23.598], [1.87, 4.204, 21.834], [6.837, 10.425, 16.636], [3.873, 9.786, 17.734], [8.872, 9.459, 21.832], [1.871, 1.478, 21.644], [8.872, 6.73, 21.637], [8.869, 2.738, 23.218], [0.12, 9.142, 23.649], [8.891, 1.146, 19.517], [7.116, 3.889, 23.645], [5.366, 1.476, 21.638], [7.12, 1.449, 23.589], [8.783, 6.658, 19.466], [1.871, 7.043, 19.546], [5.369, 6.727, 21.64], [2.658, 5.874, 13.141], [5.368, 2.739, 23.219], [8.869, 4.208, 21.83], [8.875, 1.479, 21.636], [0.119, 5.324, 22.123], [1.872, 6.726, 21.64], [7.12, 0.073, 22.123], [0.132, 0.196, 20.037], [3.619, 3.892, 23.651], [0.383, 9.319, 15.77], [7.118, 5.324, 22.123], [3.619, 0.074, 22.129], [0.172, 5.607, 20.003], [8.802, 4.665, 18.514], [3.669, 5.813, 19.951], [5.717, 1.012, 13.646], [4.928, 3.486, 19.005], [1.872, 9.453, 21.832], [8.871, 7.991, 23.22], [7.077, 0.385, 20.059], [3.619, 6.7, 23.595], [0.12, 1.45, 23.595], [5.367, 4.206, 21.829], [3.768, 3.058, 16.446], [7.12, 9.14, 23.649], [8.594, 7.097, 17.495], [2.147, 0.254, 17.806], [2.153, 3.252, 18.769], [1.898, 5.742, 18.112], [9.623, 4.712, 11.723], [0.606, 4.037, 13.301], [5.179, 7.293, 15.232], [2.832, 0.207, 11.727], [3.295, 2.572, 15.296], [3.566, 8.386, 19.332], [7.778, 4.142, 19.264], [0.302, 4.463, 16.379], [1.908, 5.913, 12.129], [5.818, 8.664, 17.64], [7.949, 1.336, 12.844], [7.838, 4.553, 12.694], [7.077, 1.153, 13.876], [2.438, 2.702, 12.35], [8.658, 10.472, 17.835], [1.374, 5.294, 14.959], [3.14, 8.195, 16.717], [7.145, 7.718, 19.765], [1.731, 3.244, 13.338], [4.818, 0.71, 14.649], [2.255, 3.269, 14.645]]}, "structure_after_r2SCAN": {"cell_angstrom": [10.5, 10.5, 29.0], "elements": "O O O O O O O O O Si O O Si Si O Si Si Si O O O O O O O Si O O O O O Si O O O O O O O O O O Si Si Si O Si O O O Si O O O Si Si O O Si Si Si O Si O Si Si O O Si O Si Si O Hf O O Hf Hf Hf O O Hf Hf O O O O Hf O O O O Hf Hf Hf Hf Hf O O O O Hf Hf O O O Hf O Hf O O O Hf Hf O O Hf O O Hf O Hf O O O Hf Hf O O O O O O Hf O O O O O O O O O O Zr O O O B O B O B O O O B O O Zr O O B B O", "tags": "011011101101010001010010001001110010000111001101111111010001000001001111211122121221111211221111112221122222122211212222221212211111221222121111111111111111111111111", "positions_angstrom": [[2.528, 2.356, 7.887], [2.603, 8.236, 11.168], [9.283, 0.596, 10.518], [9.384, 2.866, 5.614], [2.26, 9.192, 13.635], [10.121, 9.272, 13.243], [7.724, 6.366, 14.923], [5.701, 1.542, 8.272], [4.275, 2.091, 10.454], [2.36, 8.669, 9.582], [9.777, 0.232, 5.884], [8.229, 9.315, 15.85], [1.121, 2.605, 8.661], [4.343, 7.483, 16.224], [4.651, 5.591, 5.344], [5.046, 5.304, 8.499], [5.757, 1.38, 6.66], [10.004, 9.832, 9.829], [10.267, 6.33, 7.7], [9.463, 3.004, 11.176], [6.161, 8.542, 8.002], [0.676, 4.146, 8.504], [4.704, 9.044, 12.666], [8.3, 8.687, 6.332], [2.06, 7.514, 8.485], [2.782, 2.344, 6.268], [1.009, 6.02, 11.194], [6.246, 7.569, 5.559], [6.214, 5.723, 7.467], [9.532, 8.596, 10.772], [1.143, 9.75, 9.656], [9.033, 8.542, 12.302], [2.756, 3.814, 5.58], [6.211, 10.37, 6.185], [6.998, 2.083, 10.455], [10.495, 1.789, 7.82], [9.468, 9.701, 8.338], [2.093, 6.323, 6.175], [4.251, 1.66, 6.046], [3.864, 9.166, 9.167], [1.537, 2.065, 10.131], [6.071, 8.527, 10.56], [6.706, 8.83, 6.505], [8.045, 3.649, 6.201], [3.148, 9.325, 12.296], [3.868, 1.767, 14.712], [3.29, 5.213, 6.163], [6.304, 6.838, 12.663], [3.486, 6.178, 15.791], [4.762, 6.652, 9.36], [2.828, 1.799, 11.096], [5.556, 4.037, 9.359], [7.519, 9.099, 12.594], [8.966, 6.933, 12.645], [1.117, 7.121, 7.214], [8.414, 1.787, 11.212], [1.428, 1.684, 5.62], [7.371, 4.934, 5.372], [9.78, 4.975, 8.466], [0.81, 8.898, 14.287], [6.162, 5.963, 5.862], [6.855, 2.518, 6.224], [9.676, 9.382, 6.768], [8.59, 4.231, 7.641], [10.389, 1.69, 6.188], [5.207, 8.22, 9.242], [3.717, 4.89, 7.693], [0.492, 8.458, 6.522], [6.1, 8.376, 12.161], [9.206, 5.361, 9.909], [5.64, 2.433, 9.634], [7.629, 6.154, 13.333], [4.076, 9.732, 23.628], [4.05, 4.897, 17.816], [10.791, 2.919, 18.832], [7.692, 1.513, 15.117], [2.327, 3.331, 23.198], [2.328, 8.58, 23.196], [7.189, 7.677, 16.282], [7.579, 7.291, 23.565], [5.857, 1.285, 17.874], [4.076, 5.916, 22.098], [5.827, 8.58, 23.197], [7.96, 3.344, 19.322], [0.452, 8.499, 18.82], [4.136, 1.213, 19.882], [7.594, 5.704, 19.935], [0.581, 0.667, 22.097], [5.327, 6.723, 17.506], [0.68, 7.334, 14.686], [0.575, 4.482, 23.622], [5.826, 10.047, 21.809], [2.181, 1.884, 19.356], [5.967, 2.296, 19.555], [5.685, 7.767, 19.429], [9.984, 9.306, 17.166], [0.82, 4.79, 18.302], [5.303, 10.69, 15.717], [0.578, 7.292, 23.564], [4.078, 2.042, 23.571], [2.328, 4.796, 21.806], [7.207, 10.891, 16.636], [4.274, 10.317, 17.758], [9.33, 10.051, 21.805], [2.329, 2.069, 21.616], [9.33, 7.322, 21.61], [9.327, 3.329, 23.191], [0.578, 9.734, 23.622], [9.34, 1.671, 19.473], [7.574, 4.48, 23.618], [5.824, 2.068, 21.61], [7.578, 2.041, 23.562], [9.227, 7.197, 19.438], [2.328, 7.561, 19.495], [5.827, 7.319, 21.613], [2.746, 6.216, 12.985], [5.826, 3.33, 23.192], [9.327, 4.799, 21.803], [9.333, 2.071, 21.609], [0.577, 5.916, 22.096], [2.33, 7.318, 21.613], [7.578, 0.664, 22.096], [0.569, 0.734, 20.015], [4.077, 4.483, 23.624], [0.631, 9.716, 15.67], [7.576, 5.916, 22.096], [4.077, 0.665, 22.102], [0.646, 6.165, 19.982], [9.275, 5.186, 18.522], [4.111, 6.373, 19.933], [5.891, 1.261, 13.638], [5.408, 4.03, 18.866], [2.33, 10.044, 21.804], [9.329, 8.582, 23.193], [7.524, 0.945, 20.036], [4.077, 7.291, 23.568], [0.578, 2.041, 23.568], [5.825, 4.797, 21.802], [4.104, 3.55, 16.331], [7.578, 9.732, 23.622], [8.933, 7.569, 17.47], [2.565, 0.806, 17.788], [2.617, 3.778, 18.754], [2.358, 6.244, 18.073], [9.726, 4.844, 11.731], [0.802, 4.281, 13.264], [5.506, 7.909, 15.228], [2.89, 0.291, 11.676], [3.581, 2.982, 15.233], [3.997, 8.933, 19.375], [8.232, 4.676, 19.25], [0.772, 4.841, 16.374], [1.972, 6.26, 11.98], [6.192, 9.137, 17.7], [8.109, 1.442, 12.765], [8.0, 4.691, 12.822], [7.256, 1.416, 13.815], [2.523, 2.792, 12.337], [9.045, 10.993, 17.782], [1.712, 5.676, 14.875], [3.475, 8.693, 16.812], [7.596, 8.244, 19.754], [1.924, 3.501, 13.292], [5.035, 1.051, 14.695], [2.587, 3.681, 14.531]]}, "run_times": ["melt and quench of 2 cells with the learned potential PET-MAD, 64 runs (165 atoms): 2,003 to 8,393 s each on 4 vCPUs (AMD EPYC, Intel Xeon).", "r²SCAN relaxation, 128 runs (165 atoms): 113 to 844 s each on 16 vCPUs (AMD EPYC, Intel Xeon).", "HSE06 single point, 4 runs (165 atoms): 447 to 680 s each on 16 vCPUs (AMD EPYC, Intel Xeon)."]}